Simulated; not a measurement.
{"formula": "K2Na2CeO4", "space_group": "C2/m", "property": "electric field gradients and quadrupole couplings", "method": {"name": "r²SCAN", "program": "dft", "known_error": "In our tests on 74 crystals, 83 quadrupole couplings of various elements lay typically 10% from the measured ones, and within 25% four times in five, though small ones can be far off."}, "notes": ["The gradients are for atoms at rest. Vzz is the tensor's principal value of largest size. A coupling is the size of eQVzz/h, for the isotope's tabulated quadrupole moment Q (Stone, IAEA, INDC(NDS)-0833, 2021). A site's number counts its element's sites in the structure's order.", "Spin–orbit coupling is left out, which can move the gradients at and beside Ce. In our tests it moved some heavy elements' by next to nothing, and Bi's in Bi₂Se₃ by over half.", "The remaining notes are on the crystal's structure and ground state.", "The gap in r²SCAN is typically 20 to 30% too narrow, by our tests."], "caution": "Some of these results are doubtful; see the notes after them.", "values": {"sites": {"K": {"Vzz_1e21_V_per_m2": 3.96, "asymmetry": 0.62, "isotope": "39K", "quadrupole_coupling_size_MHz": 5.78, "highest_NQR_line_MHz": 3.07}, "Na": {"Vzz_1e21_V_per_m2": -1.66, "asymmetry": 0.96, "Vzz_axis": "towards a neighbouring O", "isotope": "23Na", "quadrupole_coupling_size_MHz": 4.18, "highest_NQR_line_MHz": 2.39}, "Ce": {"Vzz_1e21_V_per_m2": 20.4, "asymmetry": 0.03}, "O1": {"Vzz_1e21_V_per_m2": -1.57, "asymmetry": 0.37, "isotope": "17O", "quadrupole_coupling_size_MHz": 0.975, "highest_NQR_line_MHz": 0.285}, "O2": {"Vzz_1e21_V_per_m2": -1.41, "asymmetry": 0.54, "isotope": "17O", "quadrupole_coupling_size_MHz": 0.872, "highest_NQR_line_MHz": 0.249}}}, "structure": {"cell": {"a": 12.542, "b": 3.656, "c": 8.759, "beta": 127.1}, "sites": [["K", "4i", 0.1822, 0, 0.7928], ["Na", "4i", 0.3536, 0, 0.6153], ["Ce", "2a", 0, 0, 0], ["O", "4i", 0.198, 0, 0.2833], ["O", "4i", 0.4375, 0, 0.0997]], "relaxed_in": "r²SCAN", "starting_structure": "a calculated one from the Alexandria database"}, "ground_state": {"method": "r²SCAN", "program": "dft", "energy_above_hull_meV_per_atom": 8, "magnetic_order": "none"}, "notes_on_the_results": {"notes": ["Where the asymmetry is near 1, Vzz's sign and axis say little."]}, "run_times": {"this_property": ["r²SCAN single point with electric field gradients (9 atoms, 240 k-points): 35 s on 4 vCPUs (Intel Xeon)."]}}